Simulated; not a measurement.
{"formula": "YWN3", "space_group": "C2/c", "property": "point defect", "of": {"defect": "Cr on W's site"}, "method": {"name": "r²SCAN supercell at one k-point, searched from several starting structures in PBEsol, relaxed in VASP, given its energies by single points in our DFT code, corrected for its size, and set against HSE06's band edges", "program": "VASP 6.6.1 for the supercells' structures, with our DFT code for their energies, our DFT code for the band edges and the permittivity, and pydefect 0.10.1 for the correction", "known_error": "Twenty-nine levels of Ti to Cu, nearly all in tetrahedral semiconductors, were 0.2 eV from measured ones on average, but both in gaps of over 3.5 eV were 0.8 too high; formation energies were 0.5 eV off for Schottky and Frenkel pairs, nearly all in halides, and a like calculation of neutral oxygen vacancies was 0.8 eV off. All those tests but the oxygen vacancies' had VASP's energies for the supercells, and not our DFT code's. The cells weren't relaxed again in our DFT code, which would usually change the energies only slightly."}, "notes": ["Charges from +4 to −2 were calculated, in a supercell of 60 atoms whose images lie 9.5 Å apart. There, at one mean-value k-point, away from Γ, VASP relaxed 33 defect structures with PBEsol, and then, with r²SCAN, the best at each charge that the defect held. A relaxation stops, often at its first step in the second functional, once it is predicted to gain under 4 meV more in the first or 8 meV in the second, and that gain is counted. One that runs out of steps may have up to 50 meV left. The size correction (after Kumagai and Oba) uses a static permittivity of 13.3 to 17.0 by axis.", "Where Cr has a partly filled d or f shell, its levels are less sure, since r²SCAN misplaces such a shell.", "An electron that might trap itself beside it wasn't sought. Only the nearest neighbours are listed, so longer bonds may be left out. HSE06 often makes so wide a gap too narrow, by a few tenths of an eV or, in the widest, by over 2 eV, so levels may lie further from one edge or both than is given, and one just inside the true gap may be missed. The edges' error also passes into the formation energies of charged states, and of those with a shallow or localised carrier.", "The remaining notes are on the crystal's structure and ground state.", "The gap in r²SCAN is typically 20 to 30% too narrow, by our tests."], "caution": "Some of these results are doubtful; see the notes after them.", "values": {"host_band_gap_eV": 3.38, "stable_charges": null, "transition_levels": [{"charges": "+3/+2", "above_valence_band_eV": null, "below_conduction_band_eV": null}, {"charges": "+2/0", "above_valence_band_eV": null, "below_conduction_band_eV": null}, {"charges": "0/-1", "above_valence_band_eV": 2.31, "below_conduction_band_eV": 1.07}, {"charges": "-1/-2", "above_valence_band_eV": 2.78, "below_conduction_band_eV": 0.6}], "formation_energy_with_fermi_level_at_valence_band_top_eV": {"+3": null, "+2": null, "0": 1.99, "-1": 4.3, "-2": 7.08}, "formation_energy_with_fermi_level_in_mid_gap_eV": 1.99, "growth_for_these_energies": {"favours_the_defect": "most", "chemical_potentials_from_elements_at_0_K_eV": {"Cr": -0.69, "W": -0.07}, "in_equilibrium_with": ["N₂ gas at 1000 K and 1 bar", "solid YN from the Materials Project", "solid CrN from the Materials Project"]}, "unpaired_electrons": {"+3": null, "+2": 0, "0": 0, "-1": 1, "-2": 2}}, "structure": {"cell": {"a": 10.997, "b": 9.484, "c": 6.237, "beta": 111.24}, "sites": [["Y", "4e", 0, 0.0893, 0.25], ["Y", "4e", 0, 0.7059, 0.25], ["W", "8f", 0.2091, 0.4093, 0.2321], ["N", "8f", 0.1112, 0.1097, 0.6535], ["N", "8f", 0.133, 0.2417, 0.154], ["N", "8f", 0.143, 0.5011, 0.4436]], "relaxed_in": "r²SCAN", "starting_structure": "a calculated one from the Materials Project"}, "ground_state": {"method": "r²SCAN", "program": "our DFT code", "energy_above_hull_meV_per_atom": 14, "magnetic_order": "none"}, "notes_on_the_results": {"notes": ["Aligned by the mean electrostatic potential, HSE06's valence-band top lies 0.44 eV below r²SCAN's, and its conduction-band bottom 0.25 eV above r²SCAN's, whose gap is 2.69 eV with the supercell's settings. These values leave out spin–orbit coupling, which narrows the ground state's gap by 0.02 eV. Unless it is said below, a deep level stays put while those edges move, so its depth changes by that edge's shift.", "The formation energies and levels are from single points in our DFT code with r²SCAN, at the same k-point, on the structures that VASP relaxed: the perfect cell's and the defect's at charges of +4, +3, +2, +1, 0, −1 and −2, and also as the trapped hole distorts it. The elements' energies are our DFT code's too, as the chemical potentials are. The structures, the spins, the orbitals that decide which states count and the relaxation that follows a capture are VASP's. So are r²SCAN's own gap and band edges above.", "At a charge of 0, it has 4 N at 1.65 to 1.84 Å, where W had 4 N at 1.78 to 1.93 Å. At a charge of −1, with one unpaired electron and 74% of the atoms' spin on one Cr, it has 4 N at 1.66 to 1.89 Å, where W had 4 N at 1.78 to 1.93 Å. At a charge of −2, with two unpaired electrons and 79% of the atoms' spin on one Cr, it has 4 N at 1.73 to 1.90 Å, where W had 4 N at 1.78 to 1.93 Å. At a charge of +3, with one unpaired electron and 46% of the atoms' spin on one Cr, it has 5 N at 1.71 to 2.03 Å, where W had 4 N at 1.78 to 1.93 Å, and lies 0.9 Å off the site, and one N atom has moved 1.8 Å off its site, and two N have formed a bond of 1.28 Å.", "A state at a charge of +4 isn't counted, since this method can't put a further, loosely held hole on the same footing as the trapped first one.", "The closed shell at a charge of +2 came out unstable beside a stable open one, from whose structure it wasn't started. So a lower form or spin of it may have been missed, and its energy and levels aren't settled.", "These numbers aren't settled, and are only for information. With the Fermi level at the valence-band top, the formation energy came out at 1.10 eV at a charge of +2.", "With the Fermi level at the valence-band top, the formation energy is 1.88 eV at a charge of +1. By these runs that charge is never stable.", "N₂ is taken as no richer than at 1000 K and 1 bar, and all else is at 0 K. With the Fermi level near enough to the valence-band top its energy is below zero, so it would form until it had pushed the Fermi level back.", "With two or more holes, this defect may have a lower structure than the search found, since the atoms around it can then bond or move in more ways than were tried. So the values that this is likeliest to change aren't given, and the others are for the structures that were found.", "The remaining notes are on the crystal's structure and ground state.", "The crystal lies 14 meV per atom above another structure of this formula, one from our own calculations in space group Pnma."]}, "run_times": {"this_property": ["Our DFT code, r²SCAN single point, 10 runs: from 11 s (20 atoms, 36 k-points) to 52 s (60 atoms, 1 k-point, charged cell) on 4 vCPUs (Intel Xeon), summing to 5.9 min.", "Our DFT code, HSE06 single point with band energies (20 atoms, 36 k-points, bands at 7 k-points): 3.3 min on 16 vCPUs (AMD EPYC).", "Our DFT code, r²SCAN single point with band energies, 2 runs (20 atoms, 75 k-points): 19 s (bands at 4 k-points) and 52 s (bands at 13 k-points) on 4 vCPUs (Intel Xeon).", "Our DFT code, r²SCAN DFPT Γ-point phonons, permittivity and Born charges with their ground state (20 atoms, 48 k-points, further k-points of its own for the field's response): 5 s on one H100 GPU.", "pydefect, finite-size charge corrections, 42 runs: 2 to 4 s each on 4 vCPUs, summing to 1.9 min.", "Its runs, timed or not, include those on the perfect crystal, and any on an element, but not those behind its hull of competing phases."]}}